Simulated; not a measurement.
{"formula": "Ca3Ag2", "space_group": "P4/mbm", "property": "relaxed structure and formation energy", "method": {"name": "r²SCAN", "program": "dft", "known_error": "On alloys and other crystals with few anions or none in our tests, it missed measured formation enthalpies by 0.05 eV per atom and volumes by 1.5% on average. Its competing phases and elements may have used any of our builds. Put on one zero, their energies agreed within 0.13 meV per atom in nine of ten, but about one magnetic run in fifty ended in another state."}, "notes": ["A learned potential took the relaxation's first steps, and DFT finished it. No distortion of lower symmetry was looked for, except any that an order of spins or orbitals brings, so the crystal may be unstable against one.", "The hull is built from a list of measured and predicted phases of these elements, in the same method. Most of those were relaxed by a learned potential and then loosely by DFT, which in a few left the potential's cell as it was.", "In our tests the cohesive energies of 22 transition metals missed by 0.4 eV per atom on average, and a compound carries its elements' errors in proportion.", "The states at the Fermi level are averaged over about 0.1 eV.", "A label such as Ca1 counts that element's sites, in the structure's order.", "The formation energy is relative to fcc Ca and fcc Ag."], "structure": {"cell": {"a": 8.144, "c": 4.342}, "sites": [["Ca", "2a", 0, 0, 0], ["Ca", "4h", 0.1645, 0.6645, 0.5], ["Ag", "4g", 0.3742, 0.8742, 0]], "relaxed_in": "r²SCAN", "before_relaxation": {"source": "a calculated one from the Open Quantum Materials Database", "space_group": "P4/mbm", "cell": {"a": 8.181, "c": 4.249}, "sites": [["Ca", "2a", 0, 0, 0], ["Ca", "4h", 0.1641, 0.6641, 0.5], ["Ag", "4g", 0.3715, 0.8715, 0]]}}, "values": {"formation_energy_eV_per_atom": -0.265, "energy_above_hull_meV_per_atom": 2, "cohesive_energy_eV_per_atom": 2.66, "band_gap_eV": 0.0, "states_at_fermi_level_per_eV_per_atom": 0.78, "unenhanced_sommerfeld_coefficient_mJ_per_K2_per_mol_of_atoms": 1.83, "density_g_per_cm3": 3.87, "volume_Å3_per_atom": 28.8, "magnetic_order": "none", "dimensions_of_bonding": 3, "is_polar": false, "nearest_neighbours_Å": {"Ag–Ag": 2.9, "Ca–Ag": 3.22}, "neighbours": {"Ca1": "4 Ag at 3.22 Å and 8 Ca at 3.74 Å [distorted cuboctahedron]", "Ca2": "6 Ag (4 at 3.22 and 2 at 3.25 Å) and 5 Ca (4 at 3.74 and 1 at 3.79 Å)", "Ag": "1 Ag at 2.90 Å and 8 Ca (6 at 3.22 and 2 at 3.25 Å)"}, "lowest_mixture_of_other_formulas": [{"formula": "Ca5Ag3", "space_group": "I4/mcm", "share_of_atoms": 0.8, "formation_energy_eV_per_atom": -0.257, "structure_is_from": "the Materials Project"}, {"formula": "CaAg", "space_group": "Cmcm", "share_of_atoms": 0.2, "formation_energy_eV_per_atom": -0.306, "structure_is_from": "the Materials Project"}], "energy_above_that_mixture_meV_per_atom": 2}, "notes_on_the_results": {"notes": ["Another structure of this formula, one built by analogy in space group R-3, lies 2 meV per atom below the crystal, which counts as a tie, and its volume is about 2% larger.", "The relaxed crystal is itself among the listed phases, one built by analogy with a form of Eu₃Ag₂.", "No lower state came from starting with parallel or opposed spins."]}, "run_times": {"relaxation_and_ground_state": ["The learned potential PET-MAD, first guess at the structure, which DFT may not use (10 atoms): 16 s on 4 vCPUs (AMD EPYC).", "r²SCAN single point, 7 runs (10 atoms): from 13 s (108 k-points, light settings) to 22 s (108 k-points, spin-polarised, light settings) on 4 vCPUs, summing to 2.2 min.", "r²SCAN single point, 4 runs (spin-polarised, light settings): from 8 s to 19 s (both of those: 10 atoms, 108 k-points) on 16 vCPUs (AMD EPYC), summing to 61 s.", "r²SCAN relaxation (10 atoms, 160 k-points, 4 steps): 8 s on 16 vCPUs (AMD EPYC).", "r²SCAN single point with band energies (10 atoms, 160 k-points, bands at 103 k-points): 12 s on 16 vCPUs (AMD EPYC).", "Together these used 31 vCPU-minutes."]}}